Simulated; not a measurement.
{"formula": "ScZr2Ru5Si2", "space_group": "P4/mbm", "property": "electric field gradients and quadrupole couplings", "method": {"name": "r²SCAN", "program": "dft", "known_error": "In our tests on 74 crystals, 83 quadrupole couplings of various elements lay typically 10% from the measured ones, and within 25% four times in five, though small ones can be far off."}, "notes": ["The gradients are for atoms at rest. Vzz is the tensor's principal value of largest size. A coupling is the size of eQVzz/h, for the isotope's tabulated quadrupole moment Q (Stone, IAEA, INDC(NDS)-0833, 2021). A site's number counts its element's sites in the structure's order."], "caution": "Some of these results are doubtful; see the notes after them.", "structure": {"cell": {"a": 9.793, "c": 3.248}, "sites": [["Sc", "2a", 0, 0, 0], ["Zr", "4g", 0.174, 0.674, 0], ["Ru", "2c", 0, 0.5, 0.5], ["Ru", "8j", 0.069, 0.2128, 0.5], ["Si", "4g", 0.3733, 0.8733, 0]], "relaxed_in": "r²SCAN", "starting_structure": "a calculated one from the Alexandria database"}, "values": {"sites": {"Sc": {"Vzz_1e21_V_per_m2": 0.17, "asymmetry": 0.0, "Vzz_axis": "along c", "isotope": "45Sc", "quadrupole_coupling_size_MHz": 0.901, "highest_NQR_line_MHz": 0.193}, "Zr": {"Vzz_1e21_V_per_m2": -4.17, "asymmetry": 0.89, "isotope": "91Zr", "quadrupole_coupling_size_MHz": 17.7, "highest_NQR_line_MHz": 4.78}, "Ru1": {"Vzz_1e21_V_per_m2": 12.3, "asymmetry": 0.05, "isotope": "101Ru", "quadrupole_coupling_size_MHz": 137, "highest_NQR_line_MHz": 41.1}, "Ru2": {"Vzz_1e21_V_per_m2": -5.17, "asymmetry": 0.67, "isotope": "101Ru", "quadrupole_coupling_size_MHz": 57.6, "highest_NQR_line_MHz": 16.1}, "Si": {"Vzz_1e21_V_per_m2": 0.82, "asymmetry": 0.12}}}, "ground_state": {"method": "r²SCAN", "program": "dft", "energy_above_hull_meV_per_atom": 11, "magnetic_order": "none"}, "notes_on_the_results": {"notes": ["At Sc, a coarser mesh of k-points changes the gradient by 13%.", "At Zr, Ru1, Ru2 and Si, a coarser mesh of k-points may change the gradient by up to a quarter, or by 0.04 × 10²¹ V/m² where it is small.", "Where the asymmetry is near 1, Vzz's sign and axis say little."]}, "run_times": {"this_property": ["r²SCAN single point with electric field gradients, 2 runs (20 atoms): 16 s (288 k-points) and 19 s (600 k-points) on 16 vCPUs (Intel Xeon)."]}}